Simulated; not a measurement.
{"title": "CH₃Cl(g) → CH₃* + Cl*, at two neighbouring top atoms (bare Si and bare Si) on otherwise H-covered 4H-SiC(0001)", "sort": "dissociative adsorption", "process": "epitaxy on 4H-SiC from the vapour, or its doping, pretreatment or contamination", "equation": "CH₃Cl(g) → CH₃* + Cl*", "surface": "H-covered 4H-SiC(0001): the face that ends in Si. Each dangling bond bears H, except at the reacting site. The site is two neighbouring top atoms (Si and Si), which are bare. What it costs to uncover a site isn't counted. In the equation, * marks a group on the surface.", "molecules": ["chloromethane"], "series": [{"series": "dissociative adsorption, as the reaction changes (crystal: 4H-SiC; face: (0001); cover of the other sites: H; at two neighbouring top atoms (bare Si and bare Si))", "what_changes": "the reaction", "here": "CH₃Cl(g) → CH₃* + Cl*"}, {"series": "dissociative adsorption, as the face changes (reaction: CH₃Cl(g) → CH₃* + Cl*; crystal: 4H-SiC; cover of the other sites: H)", "what_changes": "the face", "here": "(0001), at two neighbouring top atoms (bare Si and bare Si)"}], "method": {"slab": "The slab has 8 atomic layers, and was built at the bulk's r²SCAN+rVV10 lattice constants. Its lowest two layers are held, as is the underside's ending of H. The top's reconstruction and cover were chosen, and weren't tested against others. For this record DFT relaxed all but the 36 held atoms of the slab's 118 (Si₄₈C₄₈H₂₂), in a periodic cell of 10.65 by 10.65 Å at 120° (0.98 nm²) that is 25 Å high.", "dft": "Plane-wave PAW DFT in our DFT code, with a cutoff of 510 eV (around which the plane waves fade out), a 2×2 mesh of k-points shifted from Γ by 0.5 and 0.5 of a step, Gaussian smearing of 0.02 eV and a dipole correction. Each gas is one molecule in a box, at the same cutoff. Structures were converged on r²SCAN+rVV10's own forces, to 0.03 eV/Å unless a doubt says otherwise, by our optimiser, in which a learned potential only chooses the next point. Each energy is then a single point with a search for lower electronic states, magnetic ones included. The values in HSE06-D3(BJ), rev-vdW-DF2 and RPBE are such single points on r²SCAN+rVV10's structures, and not those methods' own minima or saddles. RPBE has no dispersion term, so can put a state that dispersion binds, as it does a large adsorbed molecule, far too high.", "search": "Paths were searched with the potential PET-MAD (PET-MAD-S 1.6, learned from r²SCAN without spin), with D3(BJ) added. From 2 choices of reacting atoms it relaxed 290 poses with the bonds half made, tried to climb from 10 of them to saddles, and drove the bonds from 30 other starts, and found 27 paths, repeats included. One of the lowest paths was then tried in DFT. Each saddle has a negative curvature in DFT, and was followed down on both sides. A lower path, or another reaction altogether, may exist. Any barrier between the gas and the path's start wasn't searched for in DFT.", "zero_point_terms": "They are harmonic, from the vibrations of 17 atoms at and around the reacting bonds, with all the others held. Each is for r²SCAN+rVV10's own states, and needn't suit a method whose value is between others.", "warnings": "The optimiser's points go through the program's interface for dynamics, which can warn of a trajectory's energy whenever the search jumps to an unrelated structure. A real change of electronic state at a given structure shows against its single point, and is then listed as a doubt."}, "known_errors": ["This sort of step missed our check against measurements. Against 3 measured activation energies of hydrides' and HCl's sticking on Si(001) and Ge(001), with zero-point terms added and the lowest of our mechanisms for each, r²SCAN+rVV10 was off by 0.33 eV on average (98% of their mean size), and too low in each. On the same structures the error was 0.26 eV (77%) in HSE06-D3(BJ), 0.21 eV (62%) in rev-vdW-DF2, 0.19 eV (57%) in RPBE. An apparent activation energy of sticking is only a rough measure of the saddle's energy from the gas.", "In 94 random steps of this kind, a second search with two to four times the tries found a path more than 0.1 eV lower, or one with no barrier, in 6, where barriers averaged 1.0 eV. Six slower ones hadn't ended, and neither search can find a mechanism that wasn't among its routes.", "On our structures, mostly of non-metals, VASP's single points repeated 133 of r²SCAN+rVV10's barriers to 0.008 eV on average (1% of their mean size), and 159 reaction energies to 0.012 eV (1%). A finer k-mesh moved such values by under 0.01 eV on average (under 1%), and by 0.17 eV at most.", "Energies are electronic ones, extrapolated to no smearing, with no zero-point, thermal or entropy terms and no spin–orbit coupling. They hold for this slab and coverage, and the slab's size wasn't varied for this case."], "doubts": ["Some of these results are doubtful; see the notes after them."], "reacting_bonds": {"site_and_mechanism": "CH₃ goes to a surface Si atom and Cl to the other", "bonds_to_form": ["C119–Si1", "Cl120–Si5"], "bonds_to_break": ["C119–Cl120"]}, "outcome": "One saddle was found on the path.", "values": [{"quantity": "barrier", "definition": "The energy of the saddle less that of the path's start.", "eV": null}, {"quantity": "saddle's energy from the gas", "definition": "The energy of the saddle less that of the reactants apart. It's negative where the saddle lies below the gas's level.", "eV": null}, {"quantity": "reverse barrier", "definition": "The energy of the saddle less that of the path's end.", "eV": null}, {"quantity": "largest rise", "definition": "Each method's own largest rise from one state to a later one, between the reactants and the products, among the states that it calculated. In r²SCAN+rVV10 it's from the path's start to the saddle.", "eV": null}, {"quantity": "adsorption energy", "definition": "The energy of the path's start less that of the reactants apart. It's negative where the gas binds. In that state Si5–Cl120 formed already, though none of the step's bonds has parted. Only places near the reacting sites were searched.", "eV": {"r²SCAN+rVV10": -0.3, "HSE06-D3(BJ)": -0.48, "rev-vdW-DF2": -0.5, "RPBE": 0.24}, "agreement": "The slab's 3 methods with dispersion agree on the sign, and span 0.20 eV, or 67% of r²SCAN+rVV10's value. RPBE, without dispersion, has the opposite sign to r²SCAN+rVV10.", "zero_point_term_to_add_eV": {"r²SCAN+rVV10": 0.03}}, {"quantity": "reaction energy", "definition": "The energy of the path's end less that of the reactants apart. It's negative where the step releases energy. The product is the minimum in which this path ends, and may not be the lowest.", "eV": {"r²SCAN+rVV10": -4.91, "HSE06-D3(BJ)": -5.11, "rev-vdW-DF2": -4.74, "RPBE": -3.84}, "agreement": "The slab's 3 methods with dispersion agree on the sign, and span 0.37 eV, or 8% of r²SCAN+rVV10's value. RPBE, without dispersion, has the same sign as r²SCAN+rVV10.", "zero_point_term_to_add_eV": {"r²SCAN+rVV10": 0.06}}], "notes": ["No rate is given, since the barrier or the vibrations that were calculated don't support one."], "states": {"about": "All of these are r²SCAN+rVV10's, unless a key names another method. An atom's number is its place in the cell, and a bonded neighbour is any atom within about 1.3 times the sum of the covalent radii, which at a saddle can be a mere contact. Energies count from the surface before the step, with any arriving gas far away. An imaginary wavenumber is from DFT's curvature along a direction that the optimiser's model gave, so its size is a lower limit. Stiff vibrations are the harmonic ones above 1300 cm⁻¹, of the atoms around the reacting bonds alone. Atoms' moments are Hirshfeld's. A slab's gap and edges are those of the whole thin slab at its k-points, surface states and underside included, so they aren't the material's own. Those points omit Γ, so they can overstate even the slab's gap, and serve only to compare states. Where a molecule has no bound empty level, its LUMO is a state of its box. The dipole is the whole cell's, and is positive where its positive end is on top.", "in_order": [{"state": "the surface before the step", "is": "a minimum", "bonded_neighbours_Å": {"Si1": "C23 1.88, C15 1.88, C13 1.88", "Si5": "C19 1.88, C15 1.88, C18 1.88"}, "bader_charges_e": {"Si1": 2.16, "Si5": 2.16}, "moments_muB": {"cell": -2.0, "Si1": -0.61, "Si5": -0.61, "C15": -0.11}, "gap_eV": {"r²SCAN+rVV10": 1.67, "HSE06-D3(BJ)": 2.09}, "band_edges_from_the_vacuum_eV": {"r²SCAN+rVV10": {"highest_filled": -5.28, "lowest_empty": -3.61}, "HSE06-D3(BJ)": {"highest_filled": -5.52, "lowest_empty": -3.43}}, "dipole_e_Å": -1.01}, {"state": "the arriving gas", "is": "a molecule of CH₃Cl", "lengths_Å": {"C119–Cl120": 1.78}, "stiff_vibrations_per_cm": [1375, 1478, 1480, 3068, 3167, 3170], "bonded_neighbours_Å": {"C119": "H121 1.09, H123 1.09, H122 1.09, Cl120 1.78", "Cl120": "C119 1.78"}, "bader_charges_e": {"C119": 0.17, "Cl120": -0.3}, "homo_lumo_gap_eV": {"r²SCAN+rVV10": 7.02, "HSE06-D3(BJ)": 7.53}}, {"state": "the path's start", "is": "a minimum", "energy_eV": -0.3, "lengths_Å": {"C119–Si1": 3.62, "Cl120–Si5": 2.39, "C119–Cl120": 1.82}, "stiff_vibrations_per_cm": [1359, 1438, 1464, 2905, 3123, 3192], "bonded_neighbours_Å": {"Si1": "C23 1.96, C13 1.96, C15 1.99", "Si5": "C15 1.81, C18 1.83, C19 1.84, Cl120 2.39", "C119": "H122 1.08, H123 1.09, H121 1.10, Cl120 1.82", "Cl120": "C119 1.82, Si5 2.39"}, "bader_charges_e": {"Si1": 1.56, "Si5": 2.82, "C119": 0.07, "Cl120": -0.38, "sum over the atoms from the gas": -0.01}, "gap_eV": {"r²SCAN+rVV10": 1.31, "HSE06-D3(BJ)": 1.81}, "dipole_e_Å": -0.49}, {"state": "the saddle", "is": "a saddle", "energy_eV": -0.07, "lengths_Å": {"C119–Si1": 3.88, "Cl120–Si5": 2.33, "C119–Cl120": 1.95}, "angles_deg": {"Cl120–C119–Si1": 67, "C119–Cl120–Si5": 138}, "imaginary_wavenumber_per_cm": 464, "stiff_vibrations_per_cm": [1416, 1436, 3054, 3207, 3227], "bonded_neighbours_Å": {"Si1": "C23 1.92, C15 1.92, C13 1.93", "Si5": "C15 1.82, C18 1.85, C19 1.85, Cl120 2.33", "C119": "H122 1.08, H121 1.08, H123 1.09, Cl120 1.95", "Cl120": "C119 1.95, Si5 2.33"}, "bader_charges_e": {"Si1": 1.83, "Si5": 2.75, "C119": 0.05, "Cl120": -0.47, "sum over the atoms from the gas": -0.21}, "moments_muB": {"cell": 0.0, "Si1": 0.24, "C119": -0.14}, "gap_eV": {"r²SCAN+rVV10": 0.51, "HSE06-D3(BJ)": 0.83}, "dipole_e_Å": -0.59}, {"state": "the path's end", "is": "a minimum", "energy_eV": -4.91, "lengths_Å": {"C119–Si1": 1.87, "Cl120–Si5": 2.08, "C119–Cl120": 3.29}, "stiff_vibrations_per_cm": [1442, 1444, 3050, 3119, 3132], "bonded_neighbours_Å": {"Si1": "C119 1.87, C13 1.89, C23 1.89, C15 1.90", "Si5": "C19 1.87, C18 1.87, C15 1.87, Cl120 2.08", "C119": "H122 1.09, H121 1.09, H123 1.09, Si1 1.87", "Cl120": "Si5 2.08"}, "bader_charges_e": {"Si1": 2.89, "Si5": 2.92, "C119": -0.78, "Cl120": -0.78, "sum over the atoms from the gas": -1.49}, "gap_eV": {"r²SCAN+rVV10": 3.16, "HSE06-D3(BJ)": 3.76}, "dipole_e_Å": -0.98}]}, "structures": {"about": "Positions in Å of the reacting groups and the atoms that hold them, with the vacuum along +z. The slab is periodic in its plane, so two bonded atoms may be printed a cell apart. The minima and saddles are r²SCAN+rVV10's.", "the path's start": "Si1 1.79 -0.02 15.47; Si5 1.77 3.05 15.07; C13 3.55 0.00 14.62; C15 0.88 1.53 14.63; C18 3.55 3.07 14.65; C19 0.89 4.62 14.65; C23 0.89 -1.54 14.62; C119 2.17 1.93 18.50; Cl120 1.66 3.32 17.44; H121 2.07 1.03 17.87; H122 3.19 2.13 18.80; H123 1.47 1.95 19.33", "the saddle": "Si1 1.77 -0.01 15.36; Si5 1.76 3.06 15.11; C13 3.56 0.00 14.63; C15 0.89 1.54 14.63; C18 3.55 3.07 14.64; C19 0.88 4.62 14.64; C23 0.88 -1.54 14.62; C119 2.26 1.65 18.83; Cl120 1.76 2.93 17.44; H121 1.58 0.84 18.63; H122 3.30 1.42 18.60; H123 2.11 2.18 19.77", "the path's end": "Si1 1.78 -0.01 15.30; Si5 1.77 3.09 15.22; C13 3.55 0.00 14.64; C15 0.89 1.54 14.66; C18 3.55 3.08 14.64; C19 0.89 4.62 14.63; C23 0.89 -1.54 14.63; C119 1.79 -0.11 17.17; Cl120 1.78 3.18 17.30; H121 1.97 -1.13 17.50; H122 2.57 0.52 17.60; H123 0.84 0.22 17.59"}, "notes_on_the_results": {"doubts": ["The total spin changes between the reactants apart and the path's start. The crossing between the spin states wasn't calculated, and may lie higher or slow the step.", "The program warned of the electronic state or energy of the surface before the step (changed order)."]}, "run_times": ["relaxations with the learned potential PET-MAD and D3(BJ) (118 atoms): 30 s on 8 vCPUs (Intel Xeon).", "r²SCAN+rVV10 relaxation in our DFT code, with the learned potential PET-MAD choosing the steps, 12 runs (118 to 123 atoms): 78 to 493 s each on 16 vCPUs (AMD EPYC, Intel Xeon).", "r²SCAN+rVV10 single point in our DFT code, with a search for lower electronic states, 15 runs (118 to 123 atoms): 86 to 338 s each on 16 vCPUs (AMD EPYC, AMD EPYC 9755, Intel Xeon, Intel Xeon 6975P-C).", "search for the step's paths with the learned potential PET-MAD and D3(BJ), 2 runs (123 atoms): 3,325 to 4,389 s each on 16 vCPUs (AMD EPYC).", "r²SCAN+rVV10 relaxation of a molecule in our DFT code, with the learned potential PET-MAD choosing the steps (5 atoms): 29 s on 8 vCPUs (Intel Xeon).", "r²SCAN+rVV10 single point of a molecule in our DFT code, with a search for lower electronic states (5 atoms): 42 s on 8 vCPUs (Intel Xeon).", "r²SCAN+rVV10 search for saddles and their ends in our DFT code, with the learned potential PET-MAD choosing the steps, 2 runs (123 atoms): 2,908 to 15,721 s each on 16 vCPUs (Intel Xeon).", "search for the lowest product with the learned potential PET-MAD and D3(BJ) (123 atoms): 207 s on 16 vCPUs (AMD EPYC).", "rev-vdW-DF2 single point of a molecule in our DFT code, with a search for lower electronic states (5 atoms): 24 s on 8 vCPUs (AMD EPYC 9755).", "RPBE single point of a molecule in our DFT code, with a search for lower electronic states (5 atoms): 28 s on 8 vCPUs (AMD EPYC 9755).", "HSE06-D3(BJ) single point of a molecule in our DFT code, with a search for lower electronic states (5 atoms): 18 s on 8 vCPUs (AMD EPYC 9755).", "ωB97M-V single point of a molecule in our DFT code, with a search for lower electronic states (5 atoms): 57 s on 8 vCPUs (Intel Xeon).", "rev-vdW-DF2 single point in our DFT code, with a search for lower electronic states, 3 runs (118 to 123 atoms): 41 to 106 s each on 16 vCPUs (AMD EPYC, Intel Xeon).", "RPBE single point in our DFT code, with a search for lower electronic states, 3 runs (118 to 123 atoms): 41 to 91 s each on 16 vCPUs (AMD EPYC, Intel Xeon).", "HSE06-D3(BJ) single point in our DFT code, with a search for lower electronic states (118 atoms): 13 s on one H200.", "ωB97M-V single point in our DFT code, with a search for lower electronic states (118 atoms): 35 s on one H200.", "HSE06-D3(BJ) single point in our DFT code, with a search for lower electronic states, 2 runs (123 atoms): 265 to 709 s each on 16 vCPUs (AMD EPYC, AMD EPYC 9755).", "ωB97M-V single point in our DFT code, with a search for lower electronic states, 2 runs (123 atoms): 1,064 to 2,964 s each on 16 vCPUs (AMD EPYC, Intel Xeon).", "r²SCAN+rVV10 force constants by finite differences in our DFT code, 6 runs (118 to 123 atoms): 794 to 5,460 s each on 16 vCPUs (AMD EPYC, Intel Xeon).", "r²SCAN+rVV10 force constants by finite differences in our DFT code (5 atoms): 126 s on 8 vCPUs (AMD EPYC 9755).", "rev-vdW-DF2 single points on 3 structures in our DFT code, with a search for lower electronic states (123 atoms): 694 s on 16 vCPUs (Intel Xeon Platinum 8259CL).", "RPBE single points on 3 structures in our DFT code, with a search for lower electronic states (123 atoms): 692 s on 16 vCPUs (Intel Xeon).", "HSE06-D3(BJ) single points on 3 structures in our DFT code, with a search for lower electronic states (123 atoms): 50 s on one H100."]}